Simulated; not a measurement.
{"formula": "ThCu2Sn2", "space_group": "P4/nmm", "property": "Bader charges", "method": {"name": "r²SCAN, with Bader's analysis of the density", "program": "our DFT code", "known_error": "In our tests on over 100 crystals, our DFT code's and VASP's mean charges of an element differed by 0.01 e in the median, and by about 0.3 e at most, in perchlorates, where our DFT code's match a calculation with all the electrons."}, "notes": ["Sites are numbered by element in the order of the structure's list, and are given only where an element's atoms differ by 0.05 e or more.", "A Bader charge is not an oxidation state: in a salt it's usually smaller, and in an alloy it also counts how the atoms share the space.", "Our own script averages the atoms' charges, and gives any maximum of the density on a bond between two like atoms of a non-metal or metalloid to those atoms.", "Electrons between the atoms, as in an electride, count as an atom's unless the density has a maximum there.", "The values leave out spin–orbit coupling.", "The remaining notes are on the crystal's structure and ground state.", "r²SCAN puts grey tin, the reference for Sn, about 0.1 eV per atom too far below white tin, the metal (against the real difference in Mehl et al., arXiv:2010.07168). So a metal's formation energy can be about 0.1 eV too high for each Sn atom, as our fit to measured intermetallics also finds, with a wide scatter. That changes its energy above the hull only where elemental Sn is a competing phase."], "caution": "The crystal's structure or ground state is in some doubt; see the notes after the results.", "structure": {"origin_choice": 2, "cell": {"a": 4.439, "c": 10.545}, "sites": [["Th", "2c", 0.25, 0.25, 0.2394], ["Cu", "2a", 0.75, 0.25, 0], ["Cu", "2c", 0.25, 0.25, 0.6356], ["Sn", "2b", 0.75, 0.25, 0.5], ["Sn", "2c", 0.25, 0.25, 0.872]], "relaxed_in": "r²SCAN", "starting_structure": "a calculated one from the Materials Project"}, "values": {"mean_charges_e": {"Th": 1.72, "Cu": -0.46, "Sn": -0.4}, "charges_of_unlike_sites_e": {"Cu1": -0.4, "Cu2": -0.51, "Sn1": -0.28, "Sn2": -0.52}, "mean_basin_volumes_Å3": {"Th": 24.7, "Cu": 16.0, "Sn": 23.6}}, "ground_state": {"method": "r²SCAN", "program": "our DFT code", "energy_above_hull_meV_per_atom": 12, "magnetic_order": "none"}, "notes_on_the_results": {"notes": ["The remaining notes are on the crystal's structure and ground state.", "Learned potentials relaxed some other structures of this formula and put them higher, and DFT didn't calculate them, so one may still be lower."]}, "run_times": {"this_property": ["Our DFT code, r²SCAN single point with Bader charges (10 atoms, 432 k-points): 40 s on 4 vCPUs (AMD EPYC)."]}}